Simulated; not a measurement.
{"formula": "SrAuZnGa2", "space_group": "I-4m2", "property": "electric field gradients and quadrupole couplings", "method": {"name": "r²SCAN", "program": "dft", "known_error": "In our tests on 74 crystals, 83 quadrupole couplings of various elements lay typically 10% from the measured ones, and within 25% four times in five, though small ones can be far off."}, "notes": ["Spin–orbit coupling is left out, which can move the gradients at and beside Au. In our tests it moved some heavy elements' by next to nothing, and Bi's in Bi₂Se₃ by over half."], "caution": "Some of these results are doubtful; see the notes after them.", "values": {"sites": null}, "structure": {"cell": {"a": 4.433, "c": 10.591}, "sites": [["Sr", "2a", 0, 0, 0], ["Au", "2c", 0, 0.5, 0.25], ["Zn", "2d", 0, 0.5, 0.75], ["Ga", "4e", 0, 0, 0.3781]], "relaxed_in": "r²SCAN", "starting_structure": "a calculated one from the Alexandria database"}, "ground_state": {"method": "r²SCAN", "program": "dft", "energy_above_hull_meV_per_atom": 33, "magnetic_order": "none"}, "notes_on_the_results": {"notes": ["The gradients are for atoms at rest. Vzz is the tensor's principal value of largest size, in 10²¹ V/m², and η its asymmetry. C_Q is the size of eQVzz/h, for ¹⁹⁷Au, which has spin 3/2 and Q = +547 mb (Stone, IAEA, INDC(NDS)-0833, 2021). None is given as a value, since a gradient at Au didn't settle.", "The gradient at Au didn't settle, since its Vzz of about −0.91 changes by 0.33 on a coarser mesh of k-points.", "Vzz at other sites: Sr +0.37, Zn −1.43, Ga +1.61.", "At another element's site that isn't called unsure, a coarser mesh of k-points may change the gradient by up to a quarter, or by 0.04 × 10²¹ V/m² where it is small."]}, "run_times": {"this_property": ["r²SCAN single point with electric field gradients, 2 runs (5 atoms, 800 eV cutoff): 84 s (1,944 k-points) and 2.0 min (4,000 k-points) on 4 vCPUs (AMD EPYC)."]}}